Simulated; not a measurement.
{"formula": "CaZn2Sb2", "space_group": "P-3m1", "property": "point defect", "of": {"defect": "Ho on Ca's site"}, "method": {"name": "HSE06 supercell at one k-point, with the atoms held where r²SCAN+rVV10 left them after a search in PBEsol, and corrected for its size, with the 4f electrons of Ho held in the core, as many as Ho³⁺ has", "program": "VASP 6.6.1, with our DFT code for the band gap and the permittivities, and pydefect 0.10.1 for the correction", "known_error": "This sort of defect wasn't checked systematically, but donors' levels deeper than 0.1 eV were 0.3 eV from measured ones on average, and anion vacancies' 0.5 eV; any level at which the 4f shell of Ho gains or loses an electron is missing, and so is any charge that needs one."}, "notes": ["Only the nearest neighbours are listed, so longer bonds may be left out.", "A shallow level's depth isn't the hybrid's own, since the model takes its mass and permittivity from the study in r²SCAN.", "The remaining notes are on the crystal's structure and ground state.", "With spin–orbit coupling a gap in r²SCAN+rVV10 is usually too narrow, so it needn't be nearer the real one than the gap without."], "caution": "Some of these results are doubtful; see the notes after them.", "structure": {"cell": {"a": 4.42, "c": 7.413}, "sites": [["Ca", "1a", 0, 0, 0], ["Zn", "2d", "1/3", "2/3", 0.3684], ["Sb", "2d", "1/3", "2/3", 0.7422]], "relaxed_in": "r²SCAN+rVV10", "starting_structure": "a measured one from the Crystallography Open Database"}, "values": {"host_band_gap_eV": 0.5, "stable_charges": [1, 0], "further_charges_may_be_stable": true, "transition_levels": [{"charges": "+1/0", "above_valence_band_eV": 0.5, "below_conduction_band_eV": 0.0, "kind": "shallow donor"}]}, "ground_state": {"method": "r²SCAN+rVV10", "program": "our DFT code", "energy_above_hull_meV_per_atom": 0, "magnetic_order": "none"}, "notes_on_the_results": {"notes": ["Charges from +1 to −1 were calculated, in a supercell of 50 atoms whose images lie 10.7 Å apart. There, at one mean-value k-point, away from Γ, VASP relaxed ten defect structures with PBEsol, and then, with r²SCAN+rVV10, the best at each charge that the defect held. A relaxation stops, often at its first step in the second functional, once it is predicted to gain under 4 meV more in the first or 8 meV in the second, and that gain is counted. One that runs out of steps may have up to 50 meV left. The size correction (after Kumagai and Oba) uses a static permittivity of 19 to 22 by axis, from our DFT code's perturbation theory with r²SCAN. That functional gives this crystal a direct gap of only 0.16 eV, so the permittivity is a rough one, from a coarse k-mesh that avoids the points of high symmetry.", "VASP then ran HSE06 on two of the defect's structures and on the perfect cell, with the atoms held. Those are the states that were stable in r²SCAN or might become so, and the hybrid hasn't tested any other charge. The valence-band top is the perfect cell's highest level, moved by r²SCAN's step from its k-point to the true top, and the gap of 0.5 eV is HSE06's by our DFT code. Spin–orbit coupling is left out, and may narrow that gap by up to a few tenths of an eV.", "As the Fermi level rises through the gap, the defect's charge goes from +1 to 0. (+1/0) is shallow: no deeper state of its electron was found, and a hydrogen-like model with a calculated band mass of 0.17 free-electron masses binds it by under 0.01 eV. No negative state was found to be stable in the gap.", "Counting from the valence-band top, the study from r²SCAN+rVV10's energies, in the same gap, has (+1/0) shallow, under 0.01 eV from the conduction-band bottom by a hydrogen-like model.", "At a charge of +1, it has 6 Sb at 3.11 to 3.15 Å and 6 Zn at 3.71 to 3.74 Å, where Ca had 6 Sb at 3.19 Å and 6 Zn at 3.74 Å.", "In HSE06 some of the charge is in a band at a charge of 0, so that state is left out.", "The 4f electrons of Ho are held in the core, so any band edge, level or trapping that they would bring is left out. At a charge of −1 the extra electrons spread widely from each of the search's usual starting structures that settled in PBEsol, whose conduction band lies too low. So four distorted starting structures were relaxed again at a k-point where that band lies 0.48 eV higher. None gave a settled structure with those electrons localised in the gap. A DX centre isn't ruled out.", "These further numbers aren't settled. A state at a charge of 0 isn't counted, since some of the charge is in a band. If it is counted, then by HSE06's own states, at +1 and 0, (+1/0) lies 0.08 eV inside the conduction band. The energy of so spread an electron depends on the cell. At its one k-point, the perfect crystal's lowest empty level lies 0.40 eV above the conduction-band bottom, and the electron gains up to 0.10 eV by exchange with itself.", "The remaining notes are on the crystal's structure and ground state.", "In r²SCAN+rVV10, a gap as narrow as this crystal's is often half the real one, or less."]}, "run_times": {"this_property": ["Our DFT code, r²SCAN single point, 2 runs (5 atoms): 6 s (75 k-points) and 7 s (375 k-points) on 4 vCPUs (AMD EPYC).", "Our DFT code, r²SCAN single point with band energies, 3 runs (5 atoms, 240 k-points): from 7 s (bands at 3 k-points) to 18 s (bands at 139 k-points) on 4 vCPUs, summing to 33 s.", "Our DFT code, HSE06 single point (5 atoms, 144 k-points): 20 s on 16 vCPUs (AMD EPYC).", "Our DFT code, HSE06 single point with band energies (5 atoms, 144 k-points, bands at 4 k-points): 43 s on 16 vCPUs (AMD EPYC).", "Our DFT code, r²SCAN single point with band energies (5 atoms, 196 k-points, bands at 4 k-points): 7 s on 4 vCPUs (AMD EPYC).", "Our DFT code, r²SCAN DFPT permittivity and Born charges with their ground state (5 atoms, 75 k-points): 2.3 min on 4 vCPUs (AMD EPYC).", "Our DFT code, r²SCAN DFPT Γ-point phonons with their ground state (5 atoms, 75 k-points): 4.5 min on 4 vCPUs (AMD EPYC).", "pydefect, finite-size charge corrections, 10 runs: 2 to 3 s each on 4 vCPUs (AMD EPYC), summing to 22 s.", "Its runs, timed or not, include those on the perfect crystal, and the semilocal search for the defect's structures."]}}